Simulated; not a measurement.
{"film": "amorphous Ga–Zn oxide (Ga:Zn = 1:1)", "defect": "an added O₂ molecule", "series": "O₂ molecules in amorphous Ga–Zn oxide (Ga:Zn = 1:1), from site to site", "method": "Plane-wave PAW DFT in our DFT code, at the one k-point (¼, ¼, ¼) and at the film's own fixed lattice. r²SCAN found the structures, with the middle of a smooth cutoff at 330 eV in the searches and then at 540 eV. HSE06, DD-PBE0 and HISS are single points at those structures, at 510 eV. DD-PBE0 has 1/ε∞ = 0.306 of exact exchange, by the film's calculated ε∞, and HISS is a double range-separated hybrid. An even number of electrons was relaxed without spin, and then tested for a lower magnetic state in r²SCAN, but not in the hybrids. \"HSE06, relaxed\" is no single point, but has each structure converged again in HSE06. At each charge DFT relaxed starting structures about the site. Where a first round of those gave a form of the wanted sort, with an even number of electrons, a learned potential proposed more. The lowest form of that sort was taken, which needn't be the lowest in the cell. Where hops were searched, it then settled, step by step, into any lower minimum that it reaches with its charge kept, either over less than 0.2 eV or, if that minimum is no hop away, by a way no higher than its lowest hop. The film wasn't annealed about it. The two added O stay bonded: as a molecule at 0, a superoxide at −1 and a peroxide at −2. Unlike other even forms, the molecule was relaxed with spin, as a triplet, and has to keep at least 1.4 of its spin of 2 on its own atoms. Two separate added O may lie lower, and so may the charge −4, as two oxide ions. The first starts lay within about 3.5 Å of the chosen O, and were followed wherever they relaxed to. No dispersion correction was added, which would lower a molecule's energy in the film. Its turning and rattling are treated as harmonic vibrations, which is crude in a wide void. A formation energy has the Fermi level at the same method's conduction edge, counts O from ½O₂ at rest, and has Kumagai and Oba's correction for a charge's images. A level (q/q′) is the Fermi level at which those charges' lowest forms tie. Unless they say otherwise, levels are counted from the same method's conduction edge in the perfect cell, with its atoms at rest, so a positive one is in the band. The valence edge is that cell's highest filled level, and a level under it means that the holes would rather be in the band. Two charges' forms may lie at different places, and what is calculated from both then includes the energy of that move. The edges are from a 2×2×2 mesh through Γ. Electrons that spread over more than a quarter of the atoms are the band's, and give no value. Atoms' charges and spins, lengths and harmonic wavenumbers are r²SCAN's, the last with all but the defect's own atoms held. A free energy adds the ideal gases, those atoms' modes and an O₂'s spin states, less the chosen O's three modes for each O of the film that those atoms include or replace, and no other change in the film's vibrations or edges. To see whether the glass itself had relaxed, each of r²SCAN's forms was undone and relaxed, which can miss a gain. A form one hop away wasn't, and may include one. It's the end of a hop that was recorded, and others may end lower. In, Ga and Zn count as bonded to O, F or N within 2.65, 2.35 and 2.5 Å, and to Cl within 0.35 more. Two anions are bonded within 2.1 Å, or 2.3 with Cl. A metal's count of O leaves out an added O₂. Its bond to O is broken or made if it passes that length by 0.15 Å on both sides. Coordinates are in Å from the middle of the defect's anions, or from the O that has most of a lone hole, as are a form's distances to the chosen site and to other forms. The film's change leaves out any atom that is added or taken out, with its bonds.", "film's_making": "The film is modelled by 8 cubic, periodic and stoichiometric cells of 162 atoms, with no surface and no hydrogen of their own. A learned potential cooled each from a melt, at 10 K/ps from 1,900 to 700 K, at no pressure. r²SCAN relaxed the cells to zero pressure, though a cube keeps a shear stress of about 1 GPa, and aged them: it put a vacancy (neutral, and +2) or a proton at each O, or a hydride beside each metal atom, relaxed, undid that and relaxed again, and kept any form that was over 0.04 eV lower with no O–O or metal–metal bond. A wider search can still find lower ones. A sputtered or ALD film isn't made so, and its structure may differ.", "known_errors": "At 30 sites of ten such defects in three compositions, r²SCAN's search was repeated with up to twice the starts and other random shakes. Of their 55 forms, 51 kept their energy within 0.05 eV. The other four differed by 0.3 to 0.5 eV (20 to 35% of r²SCAN's mean gap), two each way, so a search can miss a lower form. In cells four times as large, relaxed again in r²SCAN at the lower cutoff and with no new search, 55 formation energies moved by 0.13 eV, and 39 levels by 0.12 (root mean squares; both about 9% of that gap). Those of charged added O, of two holes and of two trapped electrons moved by up to 0.5. At the same structures, 16 r²SCAN levels differed in VASP by 0.04 eV, and 47 formation energies by 0.08 (root mean squares; 3 and 6% of that gap). From each method's conduction edge, 27 two-electron levels of added O, and of N, F or Cl in an O's place, lay on average 0.60 eV higher in r²SCAN than in the RPA with G₀W₀'s edge, and 0.42 higher in HSE06 (20 and 14% of G₀W₀'s gap). DD-PBE0's and HISS's differed from the RPA's by 2 and 4% of it (root mean squares).", "lab_check": "No energy or level of this defect in an amorphous film was compared with a measurement, so those and their trends with composition are unchecked. We found no sound measured energy of a peroxide of In, Ga or Zn. In crystals, the enthalpies of making Li₂O₂, SrO₂ and BaO₂ from their metals' oxides and O₂ were compared with measured ones, at 298 K and with r²SCAN's harmonic modes. HSE06's were too high by 0.29 eV for each added O (a root mean square; 49% of their size), which misses our bar of 0.2 eV, DD-PBE0's by 49%, HISS's by 41% and r²SCAN's by 27%. HSE06's changes between metals were off by 17% of the measured changes, within our bar of 50%. HSE06's gap of amorphous InGaZnO₄ is 21% under measured ones, and DD-PBE0's and HISS's are 8 to 9% over.", "cell": {"atoms": "Ga36 Zn36 O90", "side_Å": 12.64, "film's_density_g/cm³": 5.17}, "site": "cell 4, site 159, an O that was chosen beside its cell's widest void", "cell's_gap_eV": {"r²SCAN": 1.6, "HSE06": 2.83, "DD-PBE0": 4.1, "HISS": 3.76, "HSE06, relaxed": 2.86}, "calculated_static_permittivity_in_the_correction": 10.8, "charges": [{"charge": "0", "starting_structures": "28, of which 1 shared their charge with a band, or had another spin on the molecule", "it_is": "a triplet O₂ molecule", "bonds": ["O–O at 1.215 Å"], "its_anions": [{"atom": "O", "its_metals_(and_how_many_O_each_has)": "Zn at 2.36 Å (5 O)", "Bader_charge_e": -0.07, "spin": 0.9}, {"atom": "O", "its_metals_(and_how_many_O_each_has)": "none", "Bader_charge_e": -0.06, "spin": 0.9}], "from_the_chosen_site_Å": 5.34, "film's_change": {"furthest_move": "O by 0.16 Å"}, "atoms_within_3.5_Å_xyz": "O -0.23 0.04 0.56; O 0.23 -0.04 -0.56; Zn 1.16 -0.82 2.27; O -0.87 -2.49 -0.47; Zn 1.95 1.88 -0.16; O 0.31 2.70 0.51; O -1.98 1.57 -1.13; O 2.46 0.58 1.42; Zn -2.50 -1.43 -0.87; O 2.16 -1.99 0.78; Ga 0.88 -2.90 -0.31; O -2.88 -0.69 0.89; O 2.84 0.63 -1.28; Ga -1.46 2.85 0.10; Zn -1.88 -1.82 2.04; Ga -1.03 1.66 -2.69; O -0.13 -2.34 2.38; Ga 3.33 -0.66 0.00; O -0.44 0.12 -3.38; O 0.00 0.53 3.40", "its_own_atoms'_wavenumbers_cm⁻¹": [1507, 215, 204, 175, 159, 102], "formation_energy_eV": {"r²SCAN": 0.4, "HSE06": 0.88, "DD-PBE0": 0.85, "HISS": 0.8, "HSE06, relaxed": 0.86}, "to_add_for_a_free_energy_eV": {"against": "0.2 bar of O₂", "100 °C": 0.65, "250 °C": 0.88}}, {"charge": "−1", "starting_structures": "14", "it_is": "a superoxide ion", "bonds": ["O–O at 1.326 Å"], "its_anions": [{"atom": "O", "its_metals_(and_how_many_O_each_has)": "Ga at 2.08 Å (4 O)", "Bader_charge_e": -0.41, "spin": 0.45}, {"atom": "O", "its_metals_(and_how_many_O_each_has)": "Zn at 2.03 Å (3 O)", "Bader_charge_e": -0.4, "spin": 0.44}], "from_the_chosen_site_Å": 2.36, "film's_change": {"furthest_move": "Zn by 0.34 Å", "bonds_broken": "1 Zn–O"}, "its_own_atoms'_wavenumbers_cm⁻¹": [1174, 436, 335, 249, 216, 141], "highest_filled_Kohn–Sham_level,_where_it's_over_the_valence_edge_and_lies_at_the_defect,_from_the_conduction_edge_eV": {"r²SCAN": -1.12, "HSE06": -2.44, "DD-PBE0": -3.75, "HISS": -3.52, "HSE06, relaxed": -2.27}, "formation_energy_eV": {"r²SCAN": -0.38, "HSE06": -0.2, "DD-PBE0": -0.74, "HISS": -0.69, "HSE06, relaxed": -0.21}, "of_which_the_images'_correction_in_r²SCAN_eV": 0.11, "to_add_for_a_free_energy_eV": {"against": "0.2 bar of O₂", "100 °C": 0.71}}, {"charge": "−2", "starting_structures": "40", "it_is": "a peroxide ion", "bonds": ["O–O at 1.476 Å"], "its_anions": [{"atom": "O", "its_metals_(and_how_many_O_each_has)": "Ga at 2.01 Å (4 O), Zn at 2.14 Å (3 O)", "Bader_charge_e": -0.71}, {"atom": "O", "its_metals_(and_how_many_O_each_has)": "Zn at 1.97 Å (3 O), Ga at 1.98 Å (3 O)", "Bader_charge_e": -0.72}], "from_the_chosen_site_Å": 2.11, "film's_change": {"furthest_move": "Ga by 0.73 Å", "move_over_0.5_Å": "1 Ga, 2 Zn and 1 O", "bonds_broken": "4 Zn–O", "bonds_made": "2 Ga–O and 2 Zn–O"}, "atoms_within_3.5_Å_xyz": "O 0.30 0.45 0.50; O -0.30 -0.45 -0.50; Ga 1.08 -1.85 -0.65; Zn -0.97 0.65 -1.99; Ga -0.66 0.44 2.26; Zn -0.10 2.54 0.26; O 0.84 -2.13 1.22; O -1.69 -1.10 2.02; O 2.40 -0.86 -1.44; O -1.38 2.31 -1.18; O -1.28 2.17 1.81; Ga 2.00 -0.99 2.18; O 1.02 0.22 3.11; Ga -3.02 -1.23 0.72; Ga -0.89 -2.87 1.49; O 0.15 -2.88 -1.83; O 1.71 2.89 0.71", "its_own_atoms'_wavenumbers_cm⁻¹": [898, 547, 405, 368, 323, 219], "highest_filled_Kohn–Sham_level,_where_it's_over_the_valence_edge_and_lies_at_the_defect,_from_the_conduction_edge_eV": {"HSE06": -2.38, "HSE06, relaxed": -2.31}, "formation_energy_eV": {"r²SCAN": -0.92, "HSE06": -1.01, "DD-PBE0": -2.07, "HISS": -1.94, "HSE06, relaxed": -1.04}, "of_which_the_images'_correction_in_r²SCAN_eV": 0.42, "to_add_for_a_free_energy_eV": {"against": "0.2 bar of O₂", "100 °C": 0.78}}], "between_the_charges'_forms_in_r²SCAN_Å": {"0 and −1": 5.1, "0 and −2": 5.1, "−1 and −2": 0.3}, "levels_from_the_conduction_edge_eV": {"(0/−2)": {"r²SCAN": -0.66, "HSE06": -0.95, "DD-PBE0": -1.46, "HISS": -1.37, "HSE06, relaxed": -0.95}, "(0/−1)": {"r²SCAN": -0.77, "HSE06": -1.08, "DD-PBE0": -1.59, "HISS": -1.49, "HSE06, relaxed": -1.08}, "(−1/−2)": {"r²SCAN": -0.55, "HSE06": -0.82, "DD-PBE0": -1.33, "HISS": -1.25, "HSE06, relaxed": -0.82}}, "correlation_energy_U,_the_second_electron's_level_less_the_first's_eV": {"r²SCAN": 0.22, "HSE06": 0.26, "DD-PBE0": 0.26, "HISS": 0.24, "HSE06, relaxed": 0.26}, "stablest_of_these_charges_at_the_conduction_edge,_before_any_hop": {"r²SCAN": "−2", "HSE06": "−2", "DD-PBE0": "−2", "HISS": "−2", "HSE06, relaxed": "−2"}, "those_methods_agree_on_it": true, "note_on_the_runs": "A run of rough relaxations has up to four, with the time of all and the steps of the longest.", "run_times": ["rough r²SCAN relaxations of a search, in our DFT code, 7 runs (164 atoms): 660 to 3,033 s each on 8 vCPUs (AMD EPYC, Intel Xeon).", "rough r²SCAN relaxations of a search, in our DFT code, 28 runs (162 to 164 atoms): 92 to 4,541 s each on 4 vCPUs (AMD EPYC, Intel Xeon).", "relaxations with a learned potential, and not DFT, 2 runs (164 atoms): 7 to 8 s each on one shared H100.", "r²SCAN relaxation and single point, in our DFT code (164 atoms): 1,344 s on 16 vCPUs (Intel Xeon).", "single points in HSE06, DD-PBE0, HISS, with the search for lower states, in our DFT code, 3 runs (164 atoms): 59 to 196 s each on one H100.", "HSE06 relaxation and single point, in our DFT code, 3 runs (164 atoms): 22 to 86 s each on one H100.", "r²SCAN force constants by finite differences, in our DFT code, 4 runs (162 to 164 atoms): 321 to 1,016 s each on 8 vCPUs (AMD EPYC, Intel Xeon).", "r²SCAN relaxation and single point, in our DFT code, 2 runs (164 atoms): 317 to 869 s each on 8 vCPUs (Intel Xeon).", "the molecule O₂ in each method, in our DFT code (2 atoms): 79 s on one H200.", "rough r²SCAN relaxations of a search, in our DFT code (162 atoms): 8 s on one H200.", "r²SCAN relaxation and single point, in our DFT code (162 atoms): 13 s on one H200.", "single points in HSE06, DD-PBE0, HISS, with the search for lower states, in our DFT code (162 atoms): 40 s on one H200.", "HSE06 relaxation and single point, in our DFT code (162 atoms): 18 s on one H200.", "single points in r²SCAN, HSE06, DD-PBE0, HISS, with the search for lower states, in our DFT code (162 atoms): 104 s on one H200.", "single points in HSE06, with the search for lower states, in our DFT code (162 atoms): 31 s on one H200."]}